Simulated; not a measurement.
{"formula": "PbGe2I6", "space_group": "R-3m", "property": "band gap", "method": {"name": "HSE06, without phonons or spin–orbit coupling, but for the values that name the coupling", "program": "dft", "known_error": "In our tests on ten halides of Tl or Pb, HSE06 without spin–orbit coupling missed the measured gap by 0.3 eV on average, either way."}, "notes": ["The change that spin–orbit coupling makes to the gap is from HSE06 made self-consistent with it.", "In our tests on five halides of Tl or Pb, HSE06's gap with the coupling was 0.4 to 1.0 eV narrower than the measured one.", "Coordinates of k are in the reciprocal axes of the conventional cell."], "structure": {"cell": {"a": 4.314, "c": 62.981}, "sites": [["Pb", "3a", 0, 0, 0], ["Ge", "6c", 0, 0, 0.4461], ["I", "6c", 0, 0, 0.0857], ["I", "6c", 0, 0, 0.1934], ["I", "6c", 0, 0, 0.3013]], "relaxed_in": "r²SCAN+rVV10", "starting_structure": "a calculated one, made by putting other elements into a structure from the Materials Project or the Crystallography Open Database and relaxing it with the learned potential PET-OMat"}, "values": {"band_gap_eV": 2.54, "gap_type": "direct", "valence_top_at": "zone-boundary point k = (0, 0, 1.5)", "conduction_bottom_at": "zone-boundary point k = (0, 0, 1.5)", "least_direct_gap_eV": 2.54, "band_gap_with_spin_orbit_eV": 2.28, "least_direct_gap_with_spin_orbit_eV": 2.28}, "ground_state": {"method": "r²SCAN+rVV10", "program": "dft", "energy_above_hull_meV_per_atom": 12, "band_gap_eV": 2.14, "band_gap_with_spin_orbit_eV": 1.92, "magnetic_order": "none"}, "run_times": {"this_property": ["HSE06 single point with band energies, 2 runs (9 atoms): 14 s (16 k-points, bands at 1 k-point) and 34 s (49 k-points, bands at 3 k-points) on 16 vCPUs (Intel Xeon).", "HSE06+SOC single point with band energies (9 atoms, 16 k-points, bands at 1 k-point): 55 s on 32 vCPUs (Intel Xeon).", "Together these used 42 vCPU-minutes."]}}